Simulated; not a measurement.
{"material": "amorphous As₄₀Se₄₃Te₁₇", "nominal_atomic_percent": {"As": 40.0, "Se": 43.0, "Te": 17.0}, "how_its_cells_were_made": "A learned potential (a NEP) cooled 6 melts of about 100 atoms (starting temperature 1200 K) at 0.7 K/ps, under 0.3 GPa, and another, PET-MAD, annealed them. VASP, in r²SCAN+rVV10 without spin, then relaxed each glass's atoms and volume at 0 K. The melts were cooled under a load, which was chosen to bring six trial glasses near their measured densities. So fast a quench leaves more disorder than a real glass has, and the composition may really crystallise or unmix.", "cell": "Number 5 of 6. One cell's values scatter about the glass's.", "atoms_in_the_cell": {"As": 40, "Se": 43, "Te": 17}, "structure": {"method": "A learned potential's quench, last relaxed in r²SCAN+rVV10 by our DFT code.", "cubic_cell_side_angstrom": 14.411, "positions_angstrom": {"As": [[13.74, 2.86, 10.73], [1.56, 0.72, 12.96], [9.45, 8.03, 8.04], [8.65, 4.68, 2.95], [3.83, 10.0, 10.58], [1.75, 4.26, 0.49], [8.08, 14.08, 13.0], [5.1, 14.37, 11.88], [0.52, 6.49, 7.12], [3.67, 10.33, 4.49], [13.99, 2.95, 0.2], [2.83, 7.57, 1.27], [6.38, 0.98, 3.84], [12.51, 10.74, 9.99], [0.66, 1.43, 5.52], [13.22, 13.2, 0.19], [9.11, 11.46, 6.35], [8.73, 10.37, 8.58], [6.41, 9.75, 7.94], [4.12, 6.55, 12.8], [7.3, 9.2, 4.12], [9.57, 0.39, 1.65], [11.7, 0.25, 8.35], [5.29, 11.42, 13.69], [13.57, 3.83, 3.69], [0.3, 12.66, 7.8], [8.24, 6.35, 14.22], [7.01, 10.96, 11.9], [7.94, 1.52, 9.88], [5.56, 2.98, 2.54], [4.38, 3.15, 11.52], [11.89, 13.24, 3.83], [10.37, 5.93, 11.14], [5.48, 1.48, 9.98], [11.04, 1.07, 11.86], [4.43, 6.79, 9.1], [6.32, 9.52, 0.56], [3.79, 4.95, 6.39], [12.7, 10.89, 1.18], [3.0, 13.62, 3.87]], "Se": [[4.55, 5.96, 0.71], [12.37, 12.55, 7.18], [6.77, 11.14, 5.71], [2.58, 7.93, 10.24], [2.75, 11.54, 2.61], [12.86, 0.21, 2.06], [9.2, 7.88, 10.48], [11.52, 2.76, 9.86], [12.66, 8.54, 8.95], [4.97, 1.84, 13.46], [0.78, 13.53, 4.85], [9.48, 3.13, 7.01], [8.32, 9.93, 13.68], [10.3, 13.48, 13.51], [3.31, 10.3, 12.91], [12.29, 3.88, 1.65], [1.24, 13.17, 0.01], [2.76, 14.26, 11.1], [3.8, 7.36, 6.81], [0.37, 11.51, 10.01], [10.62, 13.67, 10.32], [0.95, 6.11, 1.78], [8.64, 2.04, 12.18], [7.86, 3.61, 8.75], [12.11, 5.56, 4.58], [13.12, 11.22, 3.51], [9.81, 12.65, 2.71], [10.51, 6.57, 13.47], [7.32, 14.41, 0.82], [8.65, 1.75, 3.59], [3.35, 2.96, 3.45], [8.2, 4.04, 0.67], [6.41, 4.77, 3.89], [12.75, 1.98, 5.03], [5.78, 5.07, 11.74], [6.79, 10.88, 2.46], [1.5, 4.76, 5.74], [3.53, 4.58, 8.78], [7.24, 7.53, 7.19], [12.75, 3.83, 12.74], [6.13, 1.76, 6.1], [6.05, 8.99, 10.81], [0.37, 9.81, 0.83]], "Te": [[9.88, 9.52, 4.74], [1.76, 5.33, 12.5], [14.34, 8.25, 5.26], [6.12, 12.66, 9.15], [9.59, 0.62, 6.79], [12.97, 6.66, 10.63], [9.07, 7.34, 2.1], [0.6, 0.99, 8.12], [12.03, 10.1, 12.47], [3.97, 7.88, 3.61], [1.65, 10.12, 6.24], [3.85, 12.85, 7.63], [2.48, 1.0, 1.98], [12.56, 5.34, 7.08], [13.9, 0.27, 11.41], [13.98, 8.29, 13.19], [3.75, 1.11, 6.8]]}}, "density": {"method": "The volume that VASP's r²SCAN+rVV10 gave after the learned potential's quench.", "known_error": "It was about 4% under the measured density in 32 chalcogenide glasses and films.", "g_per_cm3": 4.75}, "thermal_conductivity": {"method": "Calculated by the harmonic theory of Allen and Feldman, in r²SCAN+rVV10 without spin, by our plane-wave PAW DFT code. That relaxed the cell's atoms again at its volume, to 0.003 eV/Å, and found its force constants by perturbation theory, at 300 eV and Γ. They were interpolated to 4×4×4 wavevectors, with the long-ranged forces of the Born charges. A mode's diffusivity sums its couplings to the others by the heat flux, and we gave that sum's delta function a Gaussian's standard deviation of 0.36 meV, which is four spacings of the lower half of the modes. The modes have Bose–Einstein statistics, and the structure is frozen at every temperature. Anharmonicity, the long free paths of sound waves, any electrons' heat and a film's interfaces are left out.", "known_error": "It usually reads low, and it failed its check on changes. For about 35 chalcogenide glasses and films at room temperature, it gave a median of about 0.75 of the measured value, and 0.6 to 1.15 for eight in ten. Most bulk selenides read about 0.7, as did Ge₂Sb₂Te₅, the best-measured film, while one laboratory's films and two Te-rich glasses mostly read high. It followed the changes among bulk Ge–Ga–Se glasses, but among like tellurides it did worse than assuming none. Other temperatures are unchecked, and many such glasses soften or crystallise below 600 K.", "at_300_k_w_per_m_k": 0.147, "along_x_y_and_z_at_300_k_w_per_m_k": [0.125, 0.135, 0.182], "by_temperature_w_per_m_k": {"100 K": 0.135, "150 K": 0.142, "200 K": 0.145, "250 K": 0.146, "300 K": 0.147, "400 K": 0.148, "500 K": 0.149, "600 K": 0.149}}, "dielectric_response": {"method": "Perturbation theory in r²SCAN+rVV10 by our DFT code, on one shifted k-point, with the ions' part from the harmonic modes at Γ. One soft mode can dominate that part in a cell.", "known_error": "These weren't checked against measurements, and defect levels in a quenched cell's gap can inflate them. In 99 chalcogenide cells the electronic constant was a median 6% above that of a method in VASP, and the static one 9%. In this cell, the program warned that the k-points may be too few for this response.", "electronic_dielectric_constant": 10.2, "static_dielectric_constant": 19.5, "mean_born_charges_e": {"As": 1.57, "Se": -1.33, "Te": -0.33}}, "run_times": ["r²SCAN+rVV10 relaxation, perturbation theory with a field and Allen–Feldman sums in our DFT code (100 atoms): 1,110 s on 16 vCPUs (AMD EPYC)."]}